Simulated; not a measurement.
{"subject": "Segregation of C to the coincidence interface of Mo(110) with O-terminated α-quartz SiO2(0001)", "series": ["Guests at the coincidence interface of Mo(110) with O-terminated α-quartz SiO2(0001), in which the guest changes", "C at the interfaces of Mo (bcc), in which the other material or the faces that meet changes"], "method": "Plane-wave PAW r²SCAN, at a cutoff of 540 eV, with no spin–orbit coupling, zero-point energy or entropy. The periodic cell has 203 sites and one guest for every 1.19 nm² of the interface, 9.5 Å from its images. Its size is fixed, and its second interface, whose atoms are held, is 12.6 Å away across the Mo. The learned potential PET-MAD proposed forms at the interface from 114 starts, and from more in a second search. r²SCAN relaxed 8 of those forms, mostly the likeliest to be lowest. The perfect crystal, in a cell of 128 sites, was searched likewise. The starts had the guest both on sites and in holes, and an atom that it replaces goes to the perfect crystal. A guest beside a vacancy wasn't tried, and a large one may lie lower there. Nor was it tried on the sites of the SiO2 or inside that, where it may lie lower. Relaxations ran to 0.015 eV/Å, looser than the program's default, on 3 k-points with a Gaussian smearing of 0.25 eV. Each energy is a single point on 20 k-points, at a smearing of 0.15 eV, with a search for lower electronic states, extrapolated to no smearing. In those the program solves a few k-points and interpolates to the rest, which isn't its default, and the search's trials take a coarser mesh. The other cells' meshes are about as dense. The other methods are such single points on r²SCAN's lowest structures, scaled to their own volume of Mo: PBEsol (510 eV, lengths × 0.9932) and RPBE (510 eV, lengths × 1.008). Neighbours are an element's atoms up to 1.25 times as far as its nearest. A segregation energy is a form's energy less that of the guest's lowest form in the perfect crystal, so a negative one means that the interface binds it. Whether the guest would dissolve or precipitate isn't tested.", "known_errors": "In our tests on 6 cases at interfaces, twice the area moved the lowest segregation energy by 0.04 eV on average (8% of the mean size, and at most 0.11 eV), and the change in the work of separation by 0.07 eV on average (8% of the mean size, and at most 0.18 eV). Harder searches on other potentials found a form over 0.05 eV lower, in the bulk or at the interface, in none of 20 random cases, and on the faces in 4 of 20. None of those tests had a compound wire or SiO2. ", "lab_check": "Too few measurements could be compared to pass or fail our segregation energies at interfaces. Against the only one, a loosely measured enthalpy at Al's interface with Al₂O₃, r²SCAN bound the guest too weakly, by 57% of the measured size.", "clean_interface": {"method": "r²SCAN", "surface_cells_of_wire_and_partner": [17, 6], "angle_between_their_shortest_lattice_vectors_deg": 4.7, "wire_strain_percent": 0, "partner_principal_strains_percent": [-0.9, -4.3], "wire_thickness_A": 12.6, "partner_thickness_A": 11.2, "wire_atoms_in_a_full_layer": 17, "wire_atoms_added_at_the_interface": -1, "wires_outer_layers": [{"atoms": 16, "spacing_from_the_partners_first_layer_A": 1.59}], "pairs_across_the_interface": {"Mo-O": {"shortest_A": 2.06, "within_2.64_A": {"pairs_per_nm2": 23.5, "mean_A": 2.2}}, "Mo-Si": {"shortest_A": 2.78, "within_3.18_A": {"pairs_per_nm2": 8.4, "mean_A": 3.01}}}, "parted_face": "The faces keep the interface's own arrangement or number of atoms, so they aren't both perfect.", "work_of_adhesion_against_a_perfect_face_J_m2": 6.02, "work_of_parting_one_layer_within_the_wire_J_m2": 5.9, "bonds_that_the_partners_bare_face_formed_A": {"O-O": [1.44, 1.45, 1.61, 1.62]}, "partner": "Every layer of it has distorted, by 0.21 to 0.85 Å.", "found_by": "learned potentials' searches over translations and the number of the wire's atoms, with the lowest forms relaxed in r²SCAN. The orientation and termination were chosen, and the interface was kept sharp."}, "in_the_perfect_crystal": [{"form": "interstitial", "r²SCAN": {"nearest_site_of_the_clean_cell_A": 1.58, "guest_to_neighbours_A": {"Mo": [1.94, 1.94, 2.18, 2.18, 2.18, 2.18]}, "guest_Voronoi_volume_A3": 9.2, "largest_move_of_the_host_A": 0.37, "guest_Bader_charge_e": -1.55}}, {"form": "in place of Mo", "r²SCAN": {"site_without_the_guest": {"neighbours": "14 Mo at a mean 2.91 Å", "Voronoi_volume_A3": 15.6}, "guest_off_that_site_A": 1.31, "guest_to_neighbours_A": {"Mo": [2.12, 2.12, 2.12, 2.12, 2.12]}, "guest_Voronoi_volume_A3": 13.0, "largest_move_of_the_host_A": 0.28, "guest_Bader_charge_e": -1.35, "above_the_lowest_eV": 1.39}}], "at_the_interface": [{"form": "interstitial, 1.7 Å from the plane", "such_places_per_nm2": 0.84, "r²SCAN": {"nearest_site_of_the_clean_cell_A": 1.52, "guest_to_neighbours_A": {"Mo": [2.0, 2.02, 2.12, 2.16, 2.18, 2.19]}, "guest_Voronoi_volume_A3": 9.4, "largest_move_of_the_host_A": 0.48, "guest_Bader_charge_e": -1.55, "segregation_energy_eV": -1.46}}, {"form": "in place of Mo, 1.6 Å from the plane (the tightest site)", "such_places_per_nm2": 0.84, "r²SCAN": {"site_without_the_guest": {"neighbours": "3 O at a mean 2.34 Å, 7 Mo at a mean 2.78 Å and 1 Si at a mean 2.90 Å", "Voronoi_volume_A3": 14.2}, "guest_off_that_site_A": 1.13, "guest_to_neighbours_A": {"Mo": [2.01, 2.1, 2.11, 2.15, 2.21]}, "guest_Voronoi_volume_A3": 12.3, "largest_move_of_the_host_A": 0.21, "guest_Bader_charge_e": -1.35, "segregation_energy_eV": -1.36}}, {"form": "interstitial, 1.6 Å from the plane", "such_places_per_nm2": 0.84, "r²SCAN": {"nearest_site_of_the_clean_cell_A": 1.39, "guest_to_neighbours_A": {"Mo": [1.96, 2.03, 2.14, 2.15, 2.24, 2.25]}, "guest_Voronoi_volume_A3": 9.6, "largest_move_of_the_host_A": 0.59, "guest_Bader_charge_e": -1.59, "segregation_energy_eV": -1.31}}, {"form": "interstitial, 1.6 Å from the plane", "such_places_per_nm2": 0.84, "r²SCAN": {"nearest_site_of_the_clean_cell_A": 1.4, "guest_to_neighbours_A": {"Mo": [1.96, 2.03, 2.14, 2.17, 2.24, 2.26]}, "guest_Voronoi_volume_A3": 9.7, "largest_move_of_the_host_A": 0.57, "guest_Bader_charge_e": -1.57, "segregation_energy_eV": -1.29}}, {"form": "interstitial, 1.6 Å from the plane", "such_places_per_nm2": 0.84, "r²SCAN": {"nearest_site_of_the_clean_cell_A": 1.93, "guest_to_neighbours_A": {"Mo": [2.02, 2.09, 2.15, 2.16, 2.19]}, "guest_Voronoi_volume_A3": 13.7, "largest_move_of_the_host_A": 0.26, "guest_Bader_charge_e": -1.37, "segregation_energy_eV": -1.27}}, {"form": "interstitial, 0.9 Å from the plane", "such_places_per_nm2": 0.84, "r²SCAN": {"nearest_site_of_the_clean_cell_A": 1.65, "guest_to_neighbours_A": {"Mo": [1.96, 2.01, 2.07, 2.08, 2.26], "O": [2.58]}, "guest_Voronoi_volume_A3": 10.7, "largest_move_of_the_host_A": 0.76, "guest_Bader_charge_e": -1.39, "segregation_energy_eV": -1.25}}], "lowest_form": {"segregation_energy_eV": {"r²SCAN": -1.46, "PBEsol": -1.36}, "agreement": "The methods agree on the sign. In r²SCAN and PBEsol the interface binds the guest. They span 0.10 eV, or 7% of the largest."}, "cohesion": {"method": "The cell is parted between its two materials by 13 Å of vacuum, with a dipole correction, and relaxed. The change in the work of separation is the guest's energy on the faces less that in its lowest form at the interface (Rice and Wang's measure), so a positive one strengthens it and a negative one embrittles it. This is ideal brittle parting, with no plasticity, and it matters only as far as the guest gathers there. r²SCAN relaxed 4 of the potential's forms on the faces. The two materials stay joined at the cell's second interface.", "lab_check": "This sort missed its lab check, of the sign of a guest's effect on adhesion. With the guest in the lowest form that counted on either face, r²SCAN (in some cases r²SCAN+rVV10) had the right sign in 12 of 13 cases where it lowers a measured adhesion, and in 6 of 11 where it raises one (3 of 11 before we found values on oxides' faces unsound, and stopped counting them). With the guest kept on the wire's face those were 9 of 13 and 9 of 11. Most of the measurements are loose, and a bare face can be far more reactive than a real one.", "doubts": ["The bare oxygen-rich face is far more reactive than a real one, and the lowest way of pairing its oxygens wasn't searched for.", "Some of these results are doubtful; see the notes after them."], "with_the_guest_on_the_face_of_the_wire": {"form": "added, 0.3 Å beyond the outermost plane of the face of Mo", "r²SCAN": {"guest_to_neighbours_A": {"Mo": [1.98, 2.03, 2.18, 2.2, 2.39]}, "largest_move_of_the_host_A": 0.62, "guest_Bader_charge_e": -1.42, "change_in_work_function_eV": 0.03, "segregation_energy_eV": -1.83}, "change_in_work_of_separation_eV_per_guest": {"r²SCAN": -0.36, "PBEsol": -0.37}, "at_this_coverage": {"r²SCAN": {"J_m2": -0.05, "percent_of_the_clean_work": -0.8}}, "agreement": "The methods agree on the sign. In r²SCAN and PBEsol it lowers the work of this parting, which may not be the easiest. They span 0.01 eV, or 3% of the largest."}, "with_the_guest_on_the_face_of_the_other_material": "No value is given. That parting may be the easier one.", "notes_on_the_results": {"doubts": ["In r²SCAN, PBEsol and RPBE, on the faces, the cell without the guest is magnetic, and the guest can change its moments.", "The clean Mo parts more easily within itself, so this isn't where the joint would break, and its own atoms may also gain by staying on the other face.", "So its faces are metastable, and the value of a guest that disturbs them is unsure by up to about 4.3 eV."]}}, "structure": {"about": "The lowest form at the interface, relaxed in r²SCAN, in Å, from the guest outwards. The interface is normal to z.", "cell": [[-5.457, 7.718, 0.0], [-11.824, -5.145, 0.0], [0.071, -0.825, 23.797]], "atoms": "C 0.00 0.00 0.00; Mo -1.33 0.70 1.32; Mo 1.12 -0.82 -1.47; Mo 0.22 -1.84 1.03; Mo 0.10 1.81 -1.18; Mo 1.96 0.54 0.79; Mo -1.74 -0.67 -1.15; O -0.38 -0.74 2.74; O 1.01 1.40 2.44; Mo 2.68 -1.84 0.92; Mo -2.69 1.85 -1.29; Mo -0.81 -3.26 -1.29; Mo -1.75 3.06 0.81; Mo 2.81 1.86 -1.32; Mo -0.83 0.56 -3.48; Si 0.57 0.31 3.57; Mo 0.99 3.34 1.10; Mo -3.72 0.66 0.93; Mo 1.91 -3.34 -1.26; O -2.82 0.66 2.85; Mo 0.08 -2.03 -3.53; Mo 3.78 -0.76 -1.31; Mo 1.92 0.57 -3.56; O -0.40 -3.49 2.30; Mo -0.81 4.41 -1.26; O 1.83 -0.37 4.30; Mo 4.61 0.58 0.74; Mo -4.50 -0.73 -1.25; Mo 0.98 -4.54 0.95; Mo 0.99 3.14 -3.51; Mo -2.65 -2.00 -3.50; O -0.34 0.99 4.72; Mo 3.82 2.98 0.84; Mo -1.70 -4.55 0.83; Mo -3.53 -3.25 -1.20; Mo 1.87 4.42 -1.24; Mo -1.72 3.12 -3.50; Mo 2.85 -2.04 -3.57; Mo -3.55 0.55 -3.50; O 2.62 3.47 2.50; O -2.97 3.36 2.50; O 3.90 -2.21 2.64; Si -3.92 -0.23 3.61; O -3.28 -1.60 4.12; O -4.99 -0.44 2.35; Si -1.34 -4.11 3.56; O -0.96 3.50 4.32; O -2.64 -4.46 2.65; Mo -5.39 1.86 -1.29; Mo 4.65 0.57 -3.53; Mo 0.98 -0.71 -5.74; Si 3.30 -3.42 3.56; O 2.26 -2.91 4.69; Si -0.73 2.36 5.45; Mo 5.46 -2.21 1.09; Si 1.99 -1.52 5.44; Mo -1.74 -4.56 -3.51; Mo -1.73 -0.73 -5.71; Mo 3.72 3.15 -3.52; Mo 5.59 1.82 -1.30; Mo -5.57 -2.04 1.02; Mo 0.07 1.86 -5.76; O 5.71 -0.29 2.30; O -1.70 -3.35 4.94; Mo -4.29 -4.51 0.96; Mo -4.46 3.13 -3.52; O -4.98 -3.22 2.62; Mo -6.41 0.59 0.94; Si -2.72 -2.22 5.49; O 0.64 -1.63 6.29; Mo 2.79 5.87 0.76; Mo -2.66 -5.85 -1.32; Mo -2.63 1.85 -5.73; Mo 6.46 -0.71 -1.29; Si 3.33 4.56 3.49; Mo -0.82 -3.30 -5.73; Mo 2.81 1.86 -5.76; O 4.87 1.24 4.39; Mo -5.37 -2.00 -3.50; O -0.42 -5.32 4.10; O -4.57 0.39 4.94; O -1.91 -1.20 6.44; O 2.89 2.27 5.77; Mo 5.55 -2.03 -3.52; Mo 1.92 -3.30 -5.75; Mo 3.74 -0.73 -5.76; O -2.08 2.12 6.26; O 0.44 2.77 6.48; Si 6.12 0.75 3.50; Mo -6.28 0.57 -3.50; O 2.27 5.17 4.54; Mo 2.81 5.71 -3.52; Mo -4.46 -0.71 -5.71; O 3.20 -1.19 6.44; O 4.50 3.81 4.31; Si 4.39 2.51 5.26; Mo -0.80 4.41 -5.77; Mo -7.21 -0.70 -1.26; Si -0.56 -1.35 7.31; Mo 1.90 4.42 -5.76; Mo -3.56 -3.29 -5.74; Si 1.92 2.47 7.05; Si -5.48 1.61 5.45; O -3.94 -2.77 6.40; Mo -0.86 0.59 -7.95; Mo -5.37 1.86 -5.74; O -0.32 0.00 8.18; Mo 7.37 0.57 -3.51; Mo 5.54 1.86 -5.73; Mo 1.92 0.54 -7.95; Mo 0.09 -2.02 -7.97; O 1.99 1.11 7.94; O -7.85 0.55 2.54; O 5.66 -1.72 5.81; Si -3.25 2.36 7.34; O -4.65 2.48 6.53; O 7.16 0.02 4.49; Si 4.66 -1.42 7.04; Mo 4.63 4.42 -5.73; Mo -2.66 -1.99 -7.94; Mo -2.64 -5.88 -5.72; Mo 2.79 -1.97 -7.95; Mo 6.45 -0.71 -5.74; Mo 1.02 3.13 -8.04; Mo -3.51 0.56 -7.97; O -0.63 -2.57 8.35; Mo -1.77 3.16 -8.06; O 5.30 2.80 6.55; Si 7.15 -1.31 5.39; Si 1.02 0.38 9.01; O -3.27 1.15 8.40; O 2.36 3.71 7.97; O -6.81 1.02 6.16; Mo 4.61 0.58 -7.99; Si -5.14 -2.26 7.36; O 5.10 -0.06 7.77; O -4.95 -0.75 7.89; Mo 3.69 3.16 -8.00; Mo -1.77 -4.56 -7.99; O -1.82 -4.79 7.86; O 2.48 -3.98 8.15; Mo -4.44 3.13 -8.00; O 4.72 -2.66 8.08; Mo -5.35 -2.00 -7.97; O 1.61 -0.96 9.67; Si -2.34 -6.21 7.34; Si -1.16 -3.91 9.03; Mo 5.55 -2.02 -7.99; Si -4.11 -0.05 9.08; Mo 0.88 -0.74 -10.05; Mo -6.27 0.57 -7.93; O -1.05 2.91 9.71; Mo 2.79 5.73 -7.99; Mo 0.05 1.70 -10.09; O -3.17 -1.16 9.74; Mo -1.69 -0.77 -10.18; O 0.83 1.37 10.25; Si 3.74 -3.50 9.06; O 8.00 -0.99 6.72; O -5.27 -3.20 8.65; Mo -0.95 -3.33 -10.06; Si 3.12 4.45 9.19; Si 5.72 0.63 9.08; Mo 2.64 1.77 -10.30; Mo 7.39 0.58 -7.92; O 0.07 -4.62 9.82; Mo -2.69 1.97 -10.33; Mo 3.89 -0.69 -10.20; O -2.33 -3.61 10.10; Mo 1.96 -3.24 -10.36; Mo -4.42 -0.70 -10.11; O 4.52 0.96 10.11; Mo -0.92 4.60 -10.10; O 3.40 -2.59 10.32; Si -0.29 2.26 10.98; Si 2.29 -1.64 10.97; O 4.15 3.49 9.95; Mo 1.89 4.28 -10.34; Mo -3.63 -3.26 -10.27; Si -2.72 -2.24 10.85; O -5.04 0.57 10.25; Mo -5.35 1.79 -10.02; O 2.05 4.98 10.28; O -7.82 0.51 8.59; Mo 5.56 1.94 -10.03; O -1.47 -1.63 11.66; O 6.81 -0.32 9.79; Mo 4.62 4.52 -10.05; Si 4.17 2.27 10.99; Mo 6.50 -0.60 -10.10; O 1.28 -1.74 -11.86; O -1.19 2.10 -11.81; O 2.90 0.26 -11.81; Si -5.07 2.02 10.98; O 2.79 2.21 11.85; O 0.28 4.18 -11.78; O -3.68 2.30 11.80; O -3.94 -1.84 -11.86; O -0.84 -4.87 -11.64; Si 6.96 -1.38 10.96; Mo -8.08 1.78 -10.16; O 5.23 3.28 -11.66; O 5.63 -1.58 11.85; O 7.95 0.02 -11.68"}, "notes_on_the_results": {"doubts": ["In RPBE, at the interface, there's no value. Another form or spin state lies over 0.05 eV below r²SCAN's lowest there, in that method."]}, "run_times": ["relaxations with the learned potential PET-MAD, which propose the guest's sites, 4 runs (128 to 203 atoms): 87 to 5,505 s each on 16 vCPUs (AMD EPYC, Intel Xeon).", "r²SCAN relaxation, 3 runs (128 to 129 atoms): 162 to 397 s each on 8 vCPUs (AMD EPYC).", "r²SCAN single point, with a search for lower electronic states, in the DFT code, 8 runs (128 to 204 atoms): 34 to 194 s each on one H200.", "r²SCAN single point, with a search for lower electronic states, in the DFT code, 5 runs (128 to 204 atoms): 39 to 188 s each on one H100.", "PBEsol stresses of the perfect crystal, for its lattice, in the DFT code (1 atoms): 5 s on 16 vCPUs (AMD EPYC).", "PBEsol single point, with a search for lower electronic states, in the DFT code, 3 runs (128 to 204 atoms): 30 to 100 s each on one H200.", "RPBE stresses of the perfect crystal, for its lattice, in the DFT code (1 atoms): 4 s on 16 vCPUs (AMD EPYC).", "RPBE single point, with a search for lower electronic states, in the DFT code, 5 runs (128 to 204 atoms): 20 to 133 s each on one H200.", "r²SCAN relaxation, 12 runs (203 to 204 atoms): 14 to 53 s each on one H200.", "r²SCAN relaxation, 9 runs (203 to 204 atoms): 18 to 62 s each on one H100.", "PBEsol single point, with a search for lower electronic states, in the DFT code, 4 runs (203 to 204 atoms): 31 to 116 s each on one H100.", "RPBE single point, with a search for lower electronic states, in the DFT code, 2 runs (204 atoms): 30 to 128 s each on one H100."]}